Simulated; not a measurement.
{"formula": "BaPt3Ag2", "space_group": "P6/mmm", "property": "optical response and colour of a metal", "method": {"name": "r²SCAN", "program": "dft", "known_error": "In our tests on 21 metals, its reflectance near 633 nm missed the measured one by 4 percentage points in the median, but by 19 to 28 in copper, TiN and AuAl₂, and in an earlier test by 38 in VN."}, "notes": ["The spectrum is that of independent particles, without local fields or spin–orbit coupling. The free electrons' damping isn't calculated, but taken as 0.1 eV. The transitions between bands are smeared by 0.1 eV, and their lifetimes, which would smooth peaks and dips, are left out.", "A reflectance is a flat surface's at normal incidence, and the colour is that of its mirror reflection in daylight. They and ε are means over polarisations. The film is free-standing and has that mean ε, and the sunlight is AM1.5G. The sphere is far smaller than the wavelength, and a value for a range is a mean over photon energy.", "r²SCAN puts the filled d bands of Ag too high, so any transitions from them begin too low, in a true metal by some tenths of an eV.", "The lowest plasmon is taken as the first energy at which ε₁ rises through zero with an ε₂ under 2, or under 5 if that zero is sharp. The strongest peak of energy loss can lie far higher. Over 8 eV ε₁ often grazes zero, so the plasmon can be many eV wide, and another zero could have counted. Its energy hasn't been tested against measurement."], "structure": {"cell": {"a": 5.575, "c": 4.503}, "sites": [["Ba", "1a", 0, 0, 0], ["Pt", "3g", 0.5, 0, 0.5], ["Ag", "2c", "1/3", "2/3", 0]], "relaxed_in": "r²SCAN", "starting_structure": "a calculated one from the Open Quantum Materials Database"}, "values": {"unscreened_plasma_energy_of_free_electrons_eV": 4.01, "least_unscreened_plasma_energy_over_polarisations_eV": 3.63, "polarisation_of_plasmon_and_onset": "across c", "lowest_plasmon_eV": 20.32, "interband_onset_eV": null, "reflectance_percent": {"450 nm": 54, "550 nm": 56, "633 nm": 59, "650 nm": 59}, "permittivity_at_633_nm": {"ε1": -0.62, "ε2": 25}, "interband_ε2": {"0.5 eV": 13, "0.75 eV": 14, "1 eV": 10, "1.25 eV": 27, "1.5 eV": 27, "2 eV": 24, "3 eV": 12, "5 eV": 4.7}, "plasmonic_quality_−ε1/ε2_at_633_nm": 0.02, "colour_CIELAB": {"L*": 80, "a*": 0, "b*": 3, "C*": 3}, "sunlight_absorbed_by_an_opaque_piece_percent": 44, "daylight_through_a_10_nm_film_percent": 21, "width_of_hyperbolic_range_eV": 0.0, "absorption_of_a_small_sphere_in_water_um2_per_um3": {"400 to 700 nm": 16, "700 to 1350 nm": 3.9}, "mean_interband_ε2_from_800_to_2500_nm": 18}, "ground_state": {"method": "r²SCAN", "program": "dft", "energy_above_hull_meV_per_atom": 10, "magnetic_order": "none"}, "notes_on_the_results": {"notes": ["The free electrons' plasma energy is 4.01 eV (4.2 across c and 3.6 along c). The plasmon is given for light polarised across c, where the crystal conducts best. That polarisation's ε₁ first rises through zero at 0.89 eV, but with an ε₂ of 13 that is too damped to count as a plasmon. The lowest zero that is sharp, or has little loss, is the plasmon at 20.32 eV.", "Up to 8 eV, the mean ε₂ of the transitions between bands has a local peak of 30 at 1.4 eV. For light polarised across c, the ε₂ of the transitions between bands is already over 1 at 0.3 eV, the lowest energy that is looked at, so no onset is given. A clear window, in which it stays under 1 just above the plasmon, is looked for only where the plasmon lies under 5 eV.", "At 633 nm, by axis, ε is −4.6 + 21i across c and 7.3 + 33i along c.", "Between 0.5 and 5 eV, a small sphere of it in water absorbs with its most prominent peak at 4.43 eV, where its cross-section for each volume is 77 μm² per μm³ and ε is −1.7 + 4.8i for the polarisation that absorbs most. The sphere's plasmon needs ε₁ near −3.5 and a small ε₂.", "From 5.39 eV to 6.64 eV, ε₁ is negative for one polarisation and positive for another, and that is the widest of several such stretches. But to count as hyperbolic it has to be larger in size than ε₂ in both, and no such range is 0.05 eV wide. Within that stretch it comes nearest at 5.63 eV, where ε is 0.70 + 5.6i across c and −0.62 + 5.0i along c."]}, "run_times": {"this_property": ["r²SCAN single point with independent-particle optics (6 atoms, 640 k-points, 108 bands, k·p interpolation between the k-points): 64 s on 4 vCPUs (AMD EPYC)."]}}